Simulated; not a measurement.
{"film": "amorphous In–Ga oxide (In:Ga = 3:1)", "defect": "one F in place of an O", "series": "F atoms in place of O in amorphous In–Ga oxide (In:Ga = 3:1), from site to site", "method": "Plane-wave PAW DFT in our DFT code, at the one k-point (¼, ¼, ¼) and at the film's own fixed lattice. r²SCAN found the structures, with the middle of a smooth cutoff at 330 eV in the searches and then at 540 eV. HSE06, DD-PBE0 and HISS are single points at those structures, at 510 eV. DD-PBE0 has 1/ε∞ = 0.255 of exact exchange, by the film's calculated ε∞, and HISS is a double range-separated hybrid. An even number of electrons was relaxed without spin, and then tested for a lower magnetic state in r²SCAN, but not in the hybrids. \"HSE06, relaxed\" is no single point, but has each structure converged again in HSE06. At each charge DFT relaxed starting structures about the site. Where a first round of those gave a form of the wanted sort, with an even number of electrons, a learned potential proposed more. The lowest form of that sort was taken, which needn't be the lowest in the cell. Where hops were searched, it then settled, step by step, into any lower minimum that it reaches with its charge kept, either over less than 0.2 eV or, if that minimum is no hop away, by a way no higher than its lowest hop. The film wasn't annealed about it. At +1 it's the ion F⁻ at the chosen O's site, or within 2.5 Å of it. At −1, r²SCAN searched for a form that traps two further electrons on metals, of which one lies within 4.2 Å of that site or of the ion. Where there is none, or the level (+1/−1) lies over the conduction edge, it's a shallow donor as far as this search shows, and any such trap is at most metastable. Its starts had the ion at or beside its site, so that form and level are for an ion that has had no time to diffuse away. Parting into a neutral vacancy and a distant ion is often lower, and is estimated apart, where both were calculated. That adds the vacancy's formation energy to that of the added ion that is its cell's lowest in r²SCAN, with no interaction or barrier. Charge 0 wasn't searched, since all three traps of one electron that we tested gave it to the band in a larger cell. A formation energy has the Fermi level at the same method's conduction edge, counts F from ½F₂ and O from ½O₂ at rest, and has Kumagai and Oba's correction for a charge's images. A level (q/q′) is the Fermi level at which those charges' lowest forms tie. Unless they say otherwise, levels are counted from the same method's conduction edge in the perfect cell, with its atoms at rest, so a positive one is in the band. The valence edge is that cell's highest filled level, and a level under it means that the holes would rather be in the band. Two charges' forms may lie at different places, and what is calculated from both then includes the energy of that move. The edges are from a 2×2×2 mesh through Γ. Electrons that spread over more than a quarter of the atoms are the band's, and give no value. Atoms' charges and spins, lengths and harmonic wavenumbers are r²SCAN's, the last with all but the defect's own atoms held. A free energy adds the ideal gases, those atoms' modes and an O₂'s spin states, less the chosen O's three modes for each O of the film that those atoms include or replace, and no other change in the film's vibrations or edges. To see whether the glass itself had relaxed, each of r²SCAN's forms was undone and relaxed, which can miss a gain. A form one hop away wasn't, and may include one. It's the end of a hop that was recorded, and others may end lower. In, Ga and Zn count as bonded to O, F or N within 2.65, 2.35 and 2.5 Å, and to Cl within 0.35 more. Two anions are bonded within 2.1 Å, or 2.3 with Cl. A metal's count of O leaves out an added O₂. Its bond to O is broken or made if it passes that length by 0.15 Å on both sides. Coordinates are in Å from the middle of the defect's anions, or from the O that has most of a lone hole, as are a form's distances to the chosen site and to other forms. The film's change leaves out any atom that is added or taken out, with its bonds.", "film's_making": "The film is modelled by 8 cubic, periodic and stoichiometric cells of 180 atoms, with no surface and no hydrogen of their own. A learned potential cooled each from a melt, at 10 K/ps from 1,900 to 700 K, at no pressure. r²SCAN relaxed the cells to zero pressure, though a cube keeps a shear stress of about 1 GPa, and aged them: it put a vacancy (neutral, and +2) or a proton at each O, or a hydride beside each metal atom, relaxed, undid that and relaxed again, and kept any form that was over 0.04 eV lower with no O–O or metal–metal bond. A wider search can still find lower ones. A sputtered or ALD film isn't made so, and its structure may differ.", "known_errors": "At 30 sites of ten such defects in three compositions, r²SCAN's search was repeated with up to twice the starts and other random shakes. Of their 55 forms, 51 kept their energy within 0.05 eV. The other four differed by 0.3 to 0.5 eV (20 to 35% of r²SCAN's mean gap), two each way, so a search can miss a lower form. The two that fell were among the five traps beside F or Cl, so the level (+1/−1) may well be too high, there by 0.15 eV. In cells four times as large, relaxed again in r²SCAN at the lower cutoff and with no new search, 55 formation energies moved by 0.13 eV, and 39 levels by 0.12 (root mean squares; both about 9% of that gap). Those of charged added O, of two holes and of two trapped electrons moved by up to 0.5. At the same structures, 16 r²SCAN levels differed in VASP by 0.04 eV, and 47 formation energies by 0.08 (root mean squares; 3 and 6% of that gap). From each method's conduction edge, 27 two-electron levels of added O, and of N, F or Cl in an O's place, lay on average 0.60 eV higher in r²SCAN than in the RPA with G₀W₀'s edge, and 0.42 higher in HSE06 (20 and 14% of G₀W₀'s gap). DD-PBE0's and HISS's differed from the RPA's by 2 and 4% of it (root mean squares).", "lab_check": "No energy or level of this defect in an amorphous film was compared with a measurement, so those and their trends with composition are unchecked. In crystals, the enthalpies of making ZnF₂ and GaF₃ from their metals' oxides and F₂, with O₂ given off, were compared with measured ones, at 298 K and with r²SCAN's harmonic modes. HSE06's were 2.5% off (0.05 eV for each F; a root mean square), within our bar of 0.2 eV, r²SCAN's and DD-PBE0's 3%, and HISS's 6%. In crystalline In₂O₃ and ZnO, r²SCAN's search found no form that traps further electrons. That agrees with measured films of In₂O₃ and (Mg,Zn)O, in which F is a shallow donor, though most of their F gives no carrier. HSE06's gap of amorphous InGaZnO₄ is 21% under measured ones, and DD-PBE0's and HISS's are 8 to 9% over.", "cell": {"atoms": "In54 Ga18 O108", "side_Å": 13.26, "film's_density_g/cm³": 6.51}, "site": "cell 4, site 122 (In3Ga), an O that was chosen at random, apart from its cell's others", "that_O_in_the_perfect_film": {"its_metals_(and_how_many_O_each_has)": "Ga at 1.85 Å (4 O), In at 2.17 Å (6 O), In at 2.31 Å (5 O), In at 2.32 Å (6 O)", "Bader_charge_e": -1.32, "electron's_potential_energy_over_the_mean_at_O_eV": -0.51, "atoms_within_3.5_Å_of_it_xyz": "O 0.00 0.00 0.00; Ga 0.35 1.36 -1.21; In 0.96 0.14 1.94; In 1.17 -1.97 -0.26; In -2.15 -0.82 -0.31; O -0.86 -2.50 -0.38; O 2.66 -0.69 0.84; O 2.19 1.49 -1.35; O -2.68 1.30 0.09; O -0.21 0.89 -2.88; O -0.11 3.03 -0.62; O 0.46 -1.93 2.38; O -2.39 -0.87 1.89; O 1.75 2.10 1.69; O 2.19 -1.39 -1.96; Ga -2.34 1.13 2.06; O -0.68 0.65 3.24; Ga 3.37 0.59 -0.30"}, "cell's_gap_eV": {"r²SCAN": 1.29, "HSE06": 2.25, "DD-PBE0": 2.99, "HISS": 3.19, "HSE06, relaxed": 2.3}, "calculated_static_permittivity_in_the_correction": 15.0, "charges": [{"charge": "+1", "starting_structures": "26", "it_is": "a fluoride ion", "its_anions": [{"atom": "F", "its_metals_(and_how_many_O_each_has)": "Ga at 1.89 Å (3 O), In at 2.23 Å (5 O), In at 2.49 Å (5 O)", "Bader_charge_e": -0.79}], "from_the_chosen_site_Å": 0.27, "film's_change": {"furthest_move": "In by 1.28 Å", "move_over_0.5_Å": "1 In", "bonds_broken": "1 In–O", "bonds_made": "2 In–O"}, "atoms_within_3.5_Å_xyz": "F 0.00 0.00 0.00; Ga 0.47 1.23 -1.36; In 1.12 -0.31 1.90; In -2.22 -1.07 -0.35; O -0.75 -2.56 -0.20; O -2.58 1.04 0.04; O -0.01 2.85 -0.70; O 2.28 1.19 -1.43; O -0.16 0.58 -2.90; O 1.78 1.77 1.59; O 2.81 -0.97 0.85; Ga -2.23 0.88 2.02; O -2.33 -1.14 1.85; O -0.58 0.37 3.15; O 2.18 -1.76 -2.00; Ga 3.43 0.29 -0.32; O 0.58 -2.21 2.65", "its_own_atoms'_wavenumbers_cm⁻¹": [428, 284, 189], "formation_energy_eV": {"r²SCAN": -0.93, "HSE06": -0.8, "DD-PBE0": -0.48, "HISS": -0.39, "HSE06, relaxed": -0.76}, "of_which_the_images'_correction_in_r²SCAN_eV": 0.08, "to_add_for_a_free_energy_eV": {"against": "1 bar of F₂ and 0.2 bar of O₂", "100 °C": -0.06, "250 °C": -0.09, "400 °C": -0.12}}, {"charge": "−1", "starting_structures": "45, of which 35 shared their charge with a band, or had no bond to hold it", "it_is": "a fluoride ion, with two electrons trapped near it", "its_anions": [{"atom": "F", "its_metals_(and_how_many_O_each_has)": "Ga at 1.84 Å (3 O), In at 2.43 Å (5 O), In at 2.54 Å (3 O)", "Bader_charge_e": -0.81}], "trapped_electrons": {"of_the_highest_filled_level": "Ga with 3 O has 21% (and gains 0.61 e), In with 3 O has 18% (and gains 0.53 e)", "closest_of_those_metals": "Ga–In at 2.62 Å, against 3.45 in the perfect film"}, "from_the_chosen_site_Å": 0.93, "film's_change": {"furthest_move": "Ga by 2.19 Å", "move_over_0.5_Å": "1 Ga, 4 In and 7 O", "bonds_broken": "7 In–O and 3 Ga–O", "bonds_made": "10 In–O and 1 Ga–O"}, "atoms_within_3.5_Å_xyz": "F 0.00 0.00 0.00; Ga 0.64 1.61 -0.63; In -2.19 -0.56 0.90; O -0.24 -2.22 1.03; In 1.01 -0.77 2.21; O -0.19 1.38 -2.21; O 2.45 1.45 -0.49; O -2.46 -1.03 -1.15; O -2.50 1.47 0.43; O 2.42 -1.69 -1.12; O 0.21 3.16 0.25; In -2.01 0.49 -2.45; Ga 0.05 1.58 2.86; In 1.24 -3.19 -0.17; In 1.52 -1.08 -2.88", "its_own_atoms'_wavenumbers_cm⁻¹": [504, 213, 160], "trapped_electrons'_Kohn–Sham_level_from_the_conduction_edge_eV": {"r²SCAN": -0.38, "HSE06": -0.92, "DD-PBE0": -1.61, "HISS": -1.45, "HSE06, relaxed": -1.0}, "formation_energy_eV": {"r²SCAN": 2.61, "HSE06": 2.49, "DD-PBE0": 2.18, "HISS": 2.38, "HSE06, relaxed": 2.47}, "of_which_the_images'_correction_in_r²SCAN_eV": 0.06, "to_add_for_a_free_energy_eV": {"against": "1 bar of F₂ and 0.2 bar of O₂"}}], "between_the_charges'_forms_in_r²SCAN_Å": {"+1 and −1": 1.0}, "levels_from_the_conduction_edge_eV": {"(+1/−1)": {"r²SCAN": 1.77, "HSE06": 1.65, "DD-PBE0": 1.33, "HISS": 1.39, "HSE06, relaxed": 1.61}}, "stablest_of_these_charges_at_the_conduction_edge,_before_any_hop": {"r²SCAN": "+1", "HSE06": "+1", "DD-PBE0": "+1", "HISS": "+1", "HSE06, relaxed": "+1"}, "those_methods_agree_on_it": true, "formation_energy_of_this_site's_bare_vacancy,_before_any_settling_elsewhere,_by_charge_eV": {"+2": {"r²SCAN": 3.65, "HSE06": 3.67, "DD-PBE0": 4.34, "HISS": 4.8, "HSE06, relaxed": 3.74}, "0": {"r²SCAN": 3.93, "HSE06": 3.64, "DD-PBE0": 3.67, "HISS": 4.09, "HSE06, relaxed": 3.63}}, "energy_of_filling_it_from_½F₂,_with_electrons_at_the_conduction_edge_eV": {"from charge 0 to +1": {"r²SCAN": -4.87, "HSE06": -4.44, "DD-PBE0": -4.15, "HISS": -4.48, "HSE06, relaxed": -4.4}, "from charge +2 to +1": {"r²SCAN": -4.58, "HSE06": -4.48, "DD-PBE0": -4.83, "HISS": -5.18, "HSE06, relaxed": -4.5}}, "if_it_parts_into_that_vacancy_and_a_distant_ion": {"added_ions_compared_in_this_cell": 2, "formation_energy_of_the_lowest_at_−1_eV": {"r²SCAN": -2.77, "HSE06": -2.6, "DD-PBE0": -2.95, "HISS": -3.22, "HSE06, relaxed": -2.63}, "its_sum_with_the_neutral_vacancy's_eV": {"r²SCAN": 1.17, "HSE06": 1.04, "DD-PBE0": 0.72, "HISS": 0.87, "HSE06, relaxed": 1.0}, "that_sum_over_the_searched_form_at_−1_eV": {"r²SCAN": -1.45, "HSE06": -1.45, "DD-PBE0": -1.46, "HISS": -1.51, "HSE06, relaxed": -1.46}, "level_(+1/−1)_with_that_sum,_from_the_conduction_edge_eV": {"r²SCAN": 1.05, "HSE06": 0.92, "DD-PBE0": 0.6, "HISS": 0.63, "HSE06, relaxed": 0.88}}, "notes": ["At charge +1, this is the form into which it settled while its hops were searched, 0.10 eV under the first search's lowest in r²SCAN. ", "At charge −1, in r²SCAN, the highest filled level lies within 0.55 eV of the conduction edge, so in a larger cell the band may take its electrons.", "At charge −1, the film doesn't go back once the defect is undone, but in r²SCAN stays 0.53 eV over where it began.", "In r²SCAN, HSE06, DD-PBE0, HISS and relaxed HSE06 it's a shallow donor here, unless the ion can leave its site behind, and this form at −1 is at most metastable."], "note_on_the_runs": "A run of rough relaxations has up to four, with the time of all and the steps of the longest.", "run_times": ["rough r²SCAN relaxations of a search, in our DFT code, 36 runs (180 atoms): 146 to 5,403 s each on 4 vCPUs (AMD EPYC, AMD EPYC 9755, Intel Xeon).", "relaxations with a learned potential, and not DFT (180 atoms): 6 s on one shared H100.", "r²SCAN relaxation and single point, in our DFT code, 4 runs (180 atoms): 170 to 457 s each on 8 vCPUs (AMD EPYC, Intel Xeon).", "single points in HSE06, DD-PBE0, HISS, with the search for lower states, in our DFT code, 3 runs (180 atoms): 41 to 51 s each on one H100.", "HSE06 relaxation and single point, in our DFT code, 3 runs (180 atoms): 27 to 32 s each on one H100.", "r²SCAN force constants by finite differences, in our DFT code, 4 runs (180 atoms): 199 to 599 s each on 8 vCPUs (AMD EPYC, AMD EPYC 9755, Intel Xeon).", "the molecule F₂ in each method, with its modes, in our DFT code (2 atoms): 210 s on 8 vCPUs (AMD EPYC 9755).", "the molecule O₂ in each method, in our DFT code (2 atoms): 43 s on one H200.", "rough r²SCAN relaxations of a search, in our DFT code (180 atoms): 8 s on one H200.", "r²SCAN relaxation and single point, in our DFT code (180 atoms): 12 s on one H200.", "single points in HSE06, DD-PBE0, HISS, with the search for lower states, in our DFT code (180 atoms): 41 s on one H200.", "HSE06 relaxation and single point, in our DFT code (180 atoms): 24 s on one H200.", "single points in r²SCAN, HSE06, DD-PBE0, HISS, with the search for lower states, in our DFT code (180 atoms): 150 s on one H200.", "single points in HSE06, with the search for lower states, in our DFT code (180 atoms): 41 s on one H200."]}